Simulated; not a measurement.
{"formula": "MnInF3", "space_group": "P-1", "property": "band gap and magnetic moments under pressure", "method": {"name": "r²SCAN+U+rVV10 (U = 1.7 eV on Mn), from cells of slightly less and more volume with the shape and atoms relaxed, at 0 K", "program": "dft", "known_error": "In our tests of r²SCAN on nine mostly stiff crystals without moments, the gap's dE/d ln V was on average 1.0 eV from the measured one and its dE/dP 7 meV per GPa, though a soft crystal's error per GPa can be many times that, and those tests say nothing of a magnet's slopes."}, "notes": ["The remaining notes are on the crystal's structure and ground state.", "In our tests on five chlorides and bromides, the gap in r²SCAN with a U was up to 1.5 eV too narrow. We have tested no fluoride, whose gap may be several eV too narrow.", "r²SCAN+U+rVV10 can choose the wrong magnetic order, or give one to a crystal that really has none."], "caution": "Some of these results are doubtful; see the notes after them.", "structure": {"cell": {"a": 4.272, "b": 5.878, "c": 6.909, "alpha": 98.72, "beta": 92.99, "gamma": 109.55}, "sites": [["Mn", "2i", 0.1203, 0.2687, 0.4209], ["In", "2i", 0.3852, 0.7628, 0.1047], ["F", "2i", 0.0489, 0.893, 0.3295], ["F", "2i", 0.0711, 0.3636, 0.146], ["F", "2i", 0.3416, 0.6496, 0.554]], "relaxed_in": "r²SCAN+U+rVV10 (U = 1.7 eV on Mn)", "starting_structure": "a calculated one from the Alexandria database"}, "values": {"gap_slope_with_pressure_meV_per_GPa": -171, "gap_slope_with_log_volume_eV": 5.21, "least_direct_gap_slope_with_log_volume_eV": null, "log_moment_slope_with_log_volume": 0.01, "hydrostatic_bulk_modulus_GPa": 30.4}, "ground_state": {"method": "r²SCAN+U+rVV10", "program": "dft", "energy_above_hull_meV_per_atom": 88, "band_gap_eV": 1.54, "magnetic_order": "antiferromagnetic"}, "notes_on_the_results": {"notes": ["With 2% less and more volume (steps of 0.02 in ln V), and the shape and atoms relaxed, in the same magnetic order, the pressure changes by +0.63 and −0.59 GPa, which is a bulk modulus of 30.4 GPa. Each 1% of volume changes a by −0.16%, b by 0.26% and c by 0.73%, and the angles too.", "The r²SCAN+U+rVV10 gap changes by −103 meV when squeezed and by +106 meV when stretched, so dE/d ln V is 5.21 eV and dE/dP is −171.3 meV per GPa.", "The least direct gap changes by −58 meV when squeezed and by +67 meV when stretched. Those make no single slope. The squeezed side alone gives a dE/d ln V of 2.91 eV and the stretched side 3.35, and neither counts as a result.", "The integral of the spin density's size, which is 0.99 μB per atom, changes by −0.01% when squeezed and by +0.01% when stretched, so d ln m/d ln V is 0.01.", "The remaining notes are on the crystal's structure and ground state.", "The crystal's relaxation began in space group C2/m with 10 atoms in the primitive cell, and didn't keep that symmetry.", "Another structure of this formula, one from the Materials Project in space group R3m, lies 33 meV per atom below the crystal."]}, "run_times": {"this_property": ["r²SCAN+U+rVV10 relaxation in a fixed cell, 11 runs (20 atoms, 150 k-points, spin-polarised): from 30 s (1 step) to 70 s (5 steps) on 16 vCPUs (AMD EPYC), summing to 10 min.", "r²SCAN+U+rVV10 single point with band energies, 3 runs (20 atoms, 150 k-points, bands at 41 k-points, spin-polarised): 19 to 30 s each on 16 vCPUs (AMD EPYC), summing to 75 s.", "Together these used 3.0 vCPU-hours."]}}